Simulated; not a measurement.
{"formula": "Sr2Ir2Al", "space_group": "C2/c", "property": "orbital make-up of the electronic states", "method": {"name": "r²SCAN, with Löwdin's projections of the states", "program": "our DFT code", "known_error": "In our tests on 61 crystals, our DFT code and VASP agreed within 0.05 eV on a centre and 1 point on a share nine times in ten, but another choice of orbitals often changes a share by 10 to 60% of itself, and typically moves a centre by 0.1 eV, or by 0.3 for an early metal's d and 0.7 for a metal's p."}, "notes": ["Our DFT code projects the states on free atoms' orbitals, made orthogonal by Löwdin's method, and our own script averages over energy, so counts and shares are approximate.", "A shell's centre is the mean energy of the middle 80% of its filled states, over all its element's atoms, and its marks are the means around their 10% and 90% points. Its count includes its share of the bonds, so a formally empty shell has one too.", "Energies are from the Fermi level, and states are counted down to −12 eV, or −17 for Al 3p. A shell may have gaps between its marks, so its centre is a mean and needn't be a level. Weight in a distant band can pull a mark far out, and the centre too.", "Densities of states are of both spins, and are converged to about 5%, except beside narrow peaks and in dips. Those at the Fermi level are averaged over about 0.1 eV, so beside a steep edge they take in its tail.", "The rest of the states lies in shells that aren't named, such as most elements' outer s, or in no orbital, as between the atoms. Most metals' empty p shells aren't projected on, so their neighbours' counts and shares take in part of that weight.", "The empty d shell of Sr is projected on for the shares, and not for the counts.", "The d shell of Sr is wide enough to take in part of the neighbours' states, so its weight at the Fermi level can be too high.", "These states are calculated without spin–orbit coupling, which would split Ir 5d."], "structure": {"cell": {"a": 10.106, "b": 6.116, "c": 7.603, "beta": 101.06}, "sites": [["Sr", "8f", 0.1468, 0.1329, 0.1402], ["Ir", "8f", 0.1371, 0.3543, 0.509], ["Al", "4e", 0, 0.5682, 0.25]], "relaxed_in": "r²SCAN", "starting_structure": "a calculated one from the Alexandria database"}, "values": {"filled_shells": {"Ir 5d": {"electrons_per_atom": 8.5, "centre_eV": -2.09, "lower_mark_eV": -3.5, "upper_mark_eV": -0.9}, "Al 3p": {"electrons_per_atom": 2.2, "centre_eV": -2.77, "lower_mark_eV": -4.6, "upper_mark_eV": -0.7}}, "states_at_the_fermi_level_per_eV_per_atom": 0.41, "mean_states_per_eV_per_atom_in_ranges_from_the_fermi_level": {"−1.5 to 0 eV": 0.78, "−0.3 to 0 eV": 0.64, "0 to 0.3 eV": 0.39, "0 to 1.5 eV": 0.42}, "shares_at_the_fermi_level_percent": {"Ir 5d": 39, "Sr 4d": 20, "Al 3p": 18, "the rest": 22}, "states_at_the_fermi_level_per_eV_per_atom_of_its_element": {"Sr 4d": 0.21, "Ir 5d": 0.4, "Al 3p": 0.38}}, "ground_state": {"method": "r²SCAN", "program": "our DFT code", "energy_above_hull_meV_per_atom": 39, "magnetic_order": "none"}, "notes_on_the_results": {"notes": ["Within 1.5 eV of the Fermi level the density of states, per eV and atom and averaged over about 0.1 eV, is highest (2.24) at the lower end of that range. Within 1.5 eV of the Fermi level it is lowest (0.30) at +0.65 eV."]}, "run_times": {"this_property": ["Our DFT code, r²SCAN single point with density of states, 2 runs (10 atoms, 245 k-points, 1,521-point k-mesh for the density of states): 41 to 44 s each on 16 vCPUs (AMD EPYC).", "Of these, the runs added for the analysis of the shells (methods run: r²SCAN) used 11 vCPU-minutes.", "Of these, the runs added for the analysis of the Fermi level (methods run: r²SCAN) used 12 vCPU-minutes.", "A calculation may also rest on runs that weren't added for it."]}}